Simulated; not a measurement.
{"formula": "Mn6Co5Ru", "space_group": "Immm", "property": "orbital make-up of the electronic states", "method": {"name": "r²SCAN, with Löwdin's projections of the states", "program": "our DFT code", "known_error": "In our tests on 61 crystals, our DFT code and VASP agreed within 0.05 eV on a centre and 1 point on a share nine times in ten, but another choice of orbitals often changes a share by 10 to 60% of itself, and typically moves a centre by 0.1 eV, or by 0.3 for an early metal's d and 0.7 for a metal's p."}, "notes": ["Our DFT code projects the states on free atoms' orbitals, made orthogonal by Löwdin's method, and our own script averages over energy, so counts and shares are approximate.", "A shell's centre is the mean energy of the middle 80% of its filled states, over all its element's atoms, and its marks are the means around their 10% and 90% points. Its count includes its share of the bonds, so a formally empty shell has one too.", "Energies are from the Fermi level, and states are counted down to −12 eV. A shell may have gaps between its marks, so its centre is a mean and needn't be a level. Weight in a distant band can pull a mark far out, and the centre too.", "Densities of states are of both spins, and are converged to about 5%, except beside narrow peaks and in dips. Those at the Fermi level are averaged over about 0.1 eV, so beside a steep edge they take in its tail.", "The rest of the states lies in shells that aren't named, such as most elements' outer s, or in no orbital, as between the atoms. Most metals' empty p shells aren't projected on, so their neighbours' counts and shares take in part of that weight.", "The remaining notes are on the crystal's structure and ground state.", "r²SCAN puts the magnetic metals Cr, Fe and Co too low in energy beside many of their compounds, so one that has been made can seem unstable, most of all where that element is among its competing phases.", "r²SCAN can give a metal moments that are too large, or that the real one lacks, and can choose the wrong order.", "r²SCAN's large moments on Mn made several metals' volumes over 5% too large in our tests."], "values": {"filled_shells": {"Mn 3d": {"electrons_per_atom": 5.7, "centre_eV": -2.22, "lower_mark_eV": -4.3, "upper_mark_eV": -0.7}, "Co 3d": {"electrons_per_atom": 7.9, "centre_eV": -1.84, "lower_mark_eV": -3.8, "upper_mark_eV": -0.7}, "Ru 4d": {"electrons_per_atom": 7.3, "centre_eV": -3.17, "lower_mark_eV": -4.8, "upper_mark_eV": -0.7}}, "states_at_the_fermi_level_per_eV_per_atom": 0.84, "mean_states_per_eV_per_atom_in_ranges_from_the_fermi_level": {"−1.5 to 0 eV": 1.97, "−0.3 to 0 eV": 0.82, "0 to 0.3 eV": 0.76, "0 to 1.5 eV": 0.38}, "shares_at_the_fermi_level_percent": {"Mn 3d": 38, "Co 3d": 30, "Ru 4d": 21, "the rest": 11}, "states_at_the_fermi_level_per_eV_per_atom_of_its_element": {"Mn 3d": 0.64, "Co 3d": 0.61, "Ru 4d": 2.08}}, "structure": {"cell": {"a": 4.058, "b": 5.752, "c": 12.173}, "sites": [["Mn", "4g", 0, 0.2405, 0], ["Mn", "8l", 0, 0.2543, 0.3302], ["Co", "2b", 0, 0.5, 0.5], ["Co", "4i", 0, 0, 0.1674], ["Co", "4j", 0.5, 0, 0.335], ["Ru", "2c", 0.5, 0.5, 0]], "relaxed_in": "r²SCAN", "starting_structure": "a calculated one from the Alexandria database"}, "ground_state": {"method": "r²SCAN", "program": "our DFT code", "energy_above_hull_meV_per_atom": 85, "magnetic_order": "ferrimagnetic"}, "notes_on_the_results": {"notes": ["Within 1.5 eV of the Fermi level the density of states, per eV and atom and averaged over about 0.1 eV, is highest (3.19) at −1.10 eV. It stays above half of that from −1.78 to −0.68 eV, which reaches beyond those 1.5 eV. Within 1.5 eV of the Fermi level it is lowest (0.23) at +0.65 eV."]}, "run_times": {"this_property": ["Our DFT code, r²SCAN single point with density of states (12 atoms, 9×9×9 k-mesh, 17×17×17 k-mesh for the density of states, spin-polarised): 3.1 min on 16 vCPUs (Intel Xeon)."]}}